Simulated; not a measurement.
{"formula": "NbCr2", "space_group": "Fd-3m", "property": "relaxed structure and ground state", "method": {"name": "PBE", "program": "dft", "in_general": "The crystal is relaxed with density functional theory in a plane-wave PAW code, using PBE, a GGA functional, with spin. DFT starts from a learned potential's guess (PET-MAD or PET-OMat) where that lies near the starting structure, and from the starting structure too where the guess goes far. A few collinear magnetic orders are tried wherever a moment survives, and the relaxation keeps the starting symmetry unless such an order lowers it. All this is at 0 K, for perfectly ordered crystals, without zero-point energy, spin–orbit coupling, a Hubbard U or long-range dispersion forces."}, "values": {"volume_Å3_per_atom": 13.96, "density_g_per_cm3": 7.81, "formation_energy_eV_per_atom": -0.033, "band_gap_eV": 0.0, "magnetic_order": "none"}, "structure": {"origin_choice": 2, "cell": {"a": 6.946}, "sites": [["Nb", "8a", 0.125, 0.125, 0.125], ["Cr", "16d", 0.5, 0.5, 0.5]], "relaxed_in": "PBE", "starting_structure": "a measured one from the Crystallography Open Database", "before_relaxation": {"space_group": "Fd-3m", "origin_choice": 2, "cell": {"a": 6.974}, "sites": [["Nb", "8a", 0.125, 0.125, 0.125], ["Cr", "16d", 0.5, 0.5, 0.5]]}}, "measured": ["Measured at an unlisted temperature: a = 6.974 Å (Izvestiya Akademii Nauk SSSR, Neorganicheskie Materialy 1, 2205, 1965; COD 1524739). The relaxed volume is 1.2% smaller."], "notes_on_the_results": {"notes": ["Relaxed NbCr₂: space group Fd-3m, 6 atoms in the primitive cell, 13.96 Å³ per atom, 7.81 g/cm³", "Neighbours: Nb has 12 Cr at 2.88 Å and 4 Nb at 3.01 Å. Cr has 6 Cr at 2.46 Å and 6 Nb at 2.88 Å [icosahedron].", "Formation energy: −0.033 eV per atom, from bcc Nb (space group Im-3m) and antiferromagnetic bcc Cr (space group Im-3m).", "Magnetism: no moments. No lower state came from starting with parallel or opposed spins.", "Band gap (PBE): none, so it is a metal. The density of states at the Fermi level, averaged over about 0.1 eV, is 1.21 per eV per atom."]}, "run_times": {"this_calculation": ["PBE single point, 19 runs: from 2 s (6 atoms, 7×7×7 k-mesh, light settings) to 60 s (12 atoms, 256 k-points, spin-polarised, light settings) on 4 vCPUs, summing to 6.3 min.", "PBE relaxation (6 atoms, 8×8×8 k-mesh, 4 steps): 11 s on 4 vCPUs (Intel Xeon).", "PBE single point with band energies (6 atoms, 8×8×8 k-mesh, bands at 108 k-points): 8 s on 4 vCPUs (Intel Xeon).", "Together these used 27 vCPU-minutes."]}}